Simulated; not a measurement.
{"formula": "RbK2CeCl6", "space_group": "P2_1/c", "property": "electric field gradients and quadrupole couplings", "method": {"name": "r²SCAN+U (U = 1 eV on Ce)", "program": "dft", "known_error": "In our tests on 74 crystals, none a known magnet or with a U, 83 quadrupole couplings lay typically 10% from the measured ones, but small ones can be far off, and in four salts with nearly degenerate d orbitals Fe's Mössbauer splittings were mostly 1.6 to 3 times too large."}, "notes": ["The gradients are for atoms at rest. Vzz is the tensor's principal value of largest size. A coupling is the size of eQVzz/h, for the isotope's tabulated quadrupole moment Q (Stone, IAEA, INDC(NDS)-0833, 2021). A site's number counts its element's sites in the structure's order.", "Spin–orbit coupling is left out, which can move the gradients at and beside Ce. In our tests it moved some heavy elements' by next to nothing, and Bi's in Bi₂Se₃ by over half.", "The gradients are those of the magnetic state, whose order, uneven filling of the orbitals or slight distortion can give a site a gradient or an asymmetry that the structure's symmetry forbids. Where it makes a site's atoms differ, the largest is given. An NQR line leaves out the hyperfine field of that order, which would split it.", "The remaining notes are on the crystal's structure and ground state.", "In our tests on UO₂, CeO₂ and CeF₃, the gap in r²SCAN+U was about 1 to 3 eV too narrow (against the measured gaps in Chen and Kaltsoyannis, J. Phys. Chem. C 126, 11426, 2022; Lukens et al., Chemical Science, 2023; and Itoh et al., Journal of Luminescence, 2009).", "r²SCAN+U can choose the wrong magnetic order, or give one to a crystal that really has none."], "caution": "Some of these results are doubtful; see the notes after them.", "structure": {"cell": {"a": 7.584, "b": 8.233, "c": 12.934, "beta": 122.66}, "sites": [["Rb", "2a", 0, 0, 0], ["K", "4e", 0.2051, 0.0682, 0.7289], ["Ce", "2d", 0.5, 0, 0.5], ["Cl", "4e", 0.151, 0.1671, 0.4542], ["Cl", "4e", 0.2412, 0.7278, 0.4021], ["Cl", "4e", 0.415, 0.0883, 0.2707]], "relaxed_in": "r²SCAN+U (U = 1 eV on Ce)", "starting_structure": "a calculated one from the Alexandria database"}, "values": {"sites": {"Rb": {"Vzz_1e21_V_per_m2": -2.94, "asymmetry": 0.14, "isotope": "87Rb", "quadrupole_coupling_size_MHz": 9.48, "highest_NQR_line_MHz": 4.76}, "K": {"Vzz_1e21_V_per_m2": 1.22, "asymmetry": 0.76, "isotope": "39K", "quadrupole_coupling_size_MHz": 1.77, "highest_NQR_line_MHz": 0.968}, "Ce": {"Vzz_1e21_V_per_m2": null}, "Cl1": {"Vzz_1e21_V_per_m2": 1.72, "asymmetry": 0.69, "Vzz_axis": "towards a neighbouring Ce", "isotope": "35Cl", "quadrupole_coupling_size_MHz": 3.41, "highest_NQR_line_MHz": 1.83}, "Cl2": {"Vzz_1e21_V_per_m2": 2.87, "asymmetry": 0.53, "Vzz_axis": "towards a neighbouring Ce", "isotope": "35Cl", "quadrupole_coupling_size_MHz": 5.66, "highest_NQR_line_MHz": 2.96}, "Cl3": {"Vzz_1e21_V_per_m2": 1.86, "asymmetry": 0.89, "Vzz_axis": "towards a neighbouring Ce", "isotope": "35Cl", "quadrupole_coupling_size_MHz": 3.67, "highest_NQR_line_MHz": 2.06}}}, "ground_state": {"method": "r²SCAN+U", "program": "dft", "energy_above_hull_meV_per_atom": 34, "magnetic_order": "ferromagnetic", "kind_of_order_is_decided_in_this_method": false}, "notes_on_the_results": {"notes": ["In 10²¹ V/m², Vzz comes out as +2.96 (asymmetry 0.62) at Ce. That isn't given as a value, since the f shell may be partly filled, and this calculation can't be relied on for which of its orbitals are filled.", "By Löwdin's projections, Cl1's p orbital along the axis of Vzz holds 1.82 electrons, and the two across it 1.90 each on average; Cl2's p orbital along the axis of Vzz holds 1.82 electrons, and the two across it 1.91 each on average; Cl3's p orbital along the axis of Vzz holds 1.83 electrons, and the two across it 1.90 each on average. These counts move charge from anions to cations, so they compare only between sites with like neighbours, and to about 0.03 electron. In our tests an imbalance of under 0.2 electron followed the gradient poorly.", "Where the asymmetry is near 1, Vzz's sign and axis say little.", "The remaining notes are on the crystal's structure and ground state.", "The magnetic order is undecided, since the lowest states are too close to rank with confidence. The spins lie 7.6 Å or more apart and hardly couple, so they would be paramagnetic at all but the lowest temperatures.", "The electrons with a U may settle in several states, and this is the lowest that a search found in this cell."]}, "run_times": {"this_property": ["r²SCAN+U single point with electric field gradients (20 atoms, 64 k-points, spin-polarised): 38 s on 16 vCPUs (AMD EPYC).", "r²SCAN+U single point (20 atoms, 64 k-points, spin-polarised): 71 s on 16 vCPUs (AMD EPYC).", "Together these used 29 vCPU-minutes."]}}